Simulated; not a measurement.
{"formula": "MoPt3", "space_group": "P4/mmm", "property": "electric field gradients and quadrupole couplings", "method": {"name": "r²SCAN", "program": "dft", "known_error": "These runs use's own PAW data, which differ from the ground state's."}, "notes": ["The gradients are for atoms at rest. Vzz is the tensor's principal value of largest size. A coupling is the size of eQVzz/h, for the isotope's tabulated quadrupole moment Q (Stone, IAEA, INDC(NDS)-0833, 2021). A site's number counts its element's sites in the structure's order.", "Spin–orbit coupling is left out, which can move the gradients at and beside Pt. In our tests it moved some heavy elements' by next to nothing, and Bi's in Bi₂Se₃ by over half."], "caution": "Some of these results are doubtful; see the notes after them.", "values": {"sites": {"Mo": {"Vzz_1e21_V_per_m2": -0.06, "asymmetry": 0.0, "isotope": "95Mo", "quadrupole_coupling_size_MHz": 0.032, "highest_NQR_line_MHz": 0.01}, "Pt1": {"Vzz_1e21_V_per_m2": 7.38, "asymmetry": 0.0, "Vzz_axis": "along c"}, "Pt2": {"Vzz_1e21_V_per_m2": -1.79, "asymmetry": 0.0, "Vzz_axis": "along c"}}}, "structure": {"cell": {"a": 2.751, "c": 8.04}, "sites": [["Mo", "1a", 0, 0, 0], ["Pt", "1b", 0, 0, 0.5], ["Pt", "2h", 0.5, 0.5, 0.2395]], "relaxed_in": "r²SCAN", "starting_structure": "a calculated one from the Alexandria database"}, "ground_state": {"method": "r²SCAN", "program": "dft", "energy_above_hull_meV_per_atom": 44, "magnetic_order": "none"}, "notes_on_the_results": {"notes": ["By Löwdin's projections in the DFT code, Pt1's d orbitals hold 9.02 electrons, and dxy + dx²−y² − (dxz + dyz)/2 − dz² is −0.06, with z along the axis of Vzz; Pt2's d orbitals hold 8.86 electrons, and dxy + dx²−y² − (dxz + dyz)/2 − dz² is +0.02, with z along the axis of Vzz. These counts move charge from anions to cations, so they compare only between sites with like neighbours, and to about 0.03 electron. A positive imbalance makes Vzz more positive, but uneven p orbitals, which aren't counted, often outweigh it.", "The gradient at Pt1 and Pt2 is what is left of large parts that cancel.", "At Mo, a coarser mesh of k-points may change the gradient by up to a quarter, or by 0.04 × 10²¹ V/m² where it is small.", "We haven't compared a gradient at Pt1 and Pt2 with measurement, so the known error doesn't cover it.", "The remaining notes are on the crystal's structure and ground state.", "Another structure of this formula, one built by analogy with a form of MoNi₃, in space group Pmmn, lies 26 meV per atom below the crystal."]}, "run_times": {"this_property": ["r²SCAN single point with electric field gradients (4 atoms, 16,000 k-points): 60 s on 4 vCPUs (Intel Xeon).", "r²SCAN single point with electric field gradients on a coarser k-mesh as a check (4 atoms, 6,174 k-points): 42 s on 4 vCPUs (Intel Xeon).", "r²SCAN single point (4 atoms, 3,468 k-points): 40 s on 4 vCPUs (Intel Xeon).", "Together these used 9.5 vCPU-minutes."]}}